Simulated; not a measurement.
{"formula": "Rb2Pd3US6", "space_group": "Fmmm", "property": "phonon spectrum", "method": {"name": "harmonic phonons by finite displacements in r²SCAN", "program": "The DFT code for the forces and phonopy 4.13 for the interpolation, with our own scripts for the force constants and sums"}, "notes": ["The force constants are from frozen waves at 5 distinct wavevectors, on a superlattice that is at least 17 Å across.", "The zone's boundary is listed only where a wave doubles the cell.", "The dispersion's lines are in the reciprocal axes of the conventional cell, and run from Γ up to the wave that doubles the primitive cell. A point with * is interpolated, which is least sure for the lowest branches, and can make a real mode imaginary. Without the LO–TO splitting, its longitudinal modes may be too low at ζ = 0, and any interpolated point is less sure.", "A negative frequency is an imaginary one.", "Wavevectors q are in the reciprocal axes of the conventional cell.", "The vibrations are calculated without spin–orbit coupling, which can shift them with such heavy atoms.", "The remaining notes are on the crystal's structure and ground state.", "A partly filled 5f shell has several states in r²SCAN, and a calculation can end in one that is up to 0.1 eV per atom above the lowest, with another gap and another ranking of the magnetic orders.", "The ground state's moments on uranium are the spins alone, without the orbital moments that spin–orbit coupling brings. The real moments on uranium, and their order, may be quite different, or they may vanish.", "r²SCAN puts the filled 5f levels of uranium too high and the empty ones too low, so the real gap may be much wider than r²SCAN's.", "r²SCAN can choose the wrong magnetic order, or give one to a crystal that really has none."], "caution": "Some of these results are doubtful; see the notes after them.", "structure": {"cell": {"a": 9.806, "b": 14.679, "c": 16.954}, "sites": [["Rb", "8f", 0.25, 0.25, 0.25], ["Rb", "8h", 0, 0.2022, 0], ["Pd", "8g", 0.3235, 0, 0], ["Pd", "16n", 0.1613, 0, 0.1582], ["U", "8i", 0, 0, 0.3326], ["S", "16m", 0, 0.109, 0.2006], ["S", "32p", 0.1922, 0.1099, 0.3992]], "relaxed_in": "r²SCAN", "starting_structure": "a measured one from the Crystallography Open Database"}, "values": {"has_imaginary_modes": null, "most_imaginary_frequency_cm-1": null, "most_imaginary_at": null, "highest_frequency_cm-1": null, "optical_frequencies_at_gamma_cm-1": null, "frequencies_at_zone_boundary_cm-1": null, "dispersion_cm-1": null, "density_of_states": null, "mean_frequency_cm-1": null, "zero_point_energy_meV_per_atom": null, "vibrational_entropy_J_per_K_mol_atoms": null, "isochoric_heat_capacity_J_per_K_mol_atoms": null}, "ground_state": {"method": "r²SCAN", "program": "dft", "energy_above_hull_meV_per_atom": 0, "magnetic_order": "ferromagnetic", "kind_of_order_is_decided_in_this_method": false}, "notes_on_the_results": {"notes": ["Harmonic force constants are symmetric, but those from this crystal's frozen waves depart from that by up to 1.6 eV/Å², where under 0.01 is usual. So the waves' forces are unsound, perhaps because the electrons didn't keep one state as the atoms moved, and they don't show whether the crystal would distort. None of the spectrum's numbers counts as a value.", "With so small a gap the electrons are smeared by 0.15 eV, as a metal's are, which can put some of them across it.", "The band gap in r²SCAN is too small for Born charges, so the LO–TO splitting is left out near Γ, and the top of each band of modes may be too low. So may the highest frequency, and any gap between the bands may be too wide or not be real.", "There are imaginary modes at 3 of the 5 wavevectors that were calculated. The lowest calculated mode is 317i cm⁻¹ at q = (1/2, 1/2, 1/2). It has 63% of its kinetic energy on S, 20% on U and 15% on Pd. S moves furthest.", "The sums over the modes don't count as values, since they need every mode to be real. With every imaginary mode, which is 4.4% of all, taken as a real one of the same size, the sums over the zone give a mean frequency of 178 cm⁻¹, a zero-point energy of 33.1 meV per atom, and at 298 K an entropy of 35.9 and a heat capacity of 23.1 J/(K·mol of atoms).", "In a magnet with a gap, an imaginary mode of over half the spectrum's highest frequency may mean that the electrons' calculated state is itself unstable, or nearly so, to another order of charges or orbitals. Its size may then be far off, and it needn't show that the real crystal distorts.", "The forces are those of its calculated ferromagnetic order at 0 K.", "The remaining notes are on the crystal's structure and ground state.", "The magnetic order is undecided, since the lowest states are too close to rank with confidence."], "on_the_method": {"known_error": "This calculation's forces are unsound, so the errors that the method had in our tests don't apply to it."}}, "run_times": {"this_property": ["r²SCAN single point, 85 runs (spin-polarised): from 2.0 min (24 atoms, 128 k-points) to 2.6 h (48 atoms, 64 k-points) on 16 vCPUs (AMD EPYC), summing to 91 h.", "r²SCAN single point, 7 runs (48 atoms, 64 k-points, spin-polarised): 81 min to 2.9 h each on 32 vCPUs (Intel Xeon), summing to 14 h.", "r²SCAN single point, with its SCF unconverged, 34 runs (48 atoms, 64 k-points, spin-polarised): 69 min to 3.0 h each on 16 vCPUs (AMD EPYC), summing to 60 h.", "phonopy, phonon spectrum and thermal properties from given force constants (24 atoms): 2 s on 4 vCPUs (AMD EPYC).", "phonopy, phonon density of states from given force constants (24 atoms): 2 s on 4 vCPUs (AMD EPYC).", "phonopy, phonon dispersion from given force constants (24 atoms): 2 s on 4 vCPUs (AMD EPYC).", "Together these used 2859 vCPU-hours."]}}